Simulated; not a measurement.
{"formula": "CaMgP2O7", "space_group": "P-1", "property": "point defect", "of": {"defect": "Cl on O's site", "site": ["O", "2i", 0.3743, 0.1023, 0.6575]}, "method": {"name": "HSE06 supercell at one k-point, with the atoms held where r²SCAN left them after a search in PBEsol, and corrected for its size", "program": "VASP 6.6.1, with our DFT code for the band gap and the permittivities, and pydefect 0.10.1 for the correction"}, "notes": ["Only the nearest neighbours are listed, so longer bonds may be left out.", "The remaining notes are on the crystal's structure and ground state.", "The gap in r²SCAN is typically 20 to 30% too narrow, by our tests."], "caution": "Some of these results are doubtful; see the notes after them.", "structure": {"cell": {"a": 6.437, "b": 6.531, "c": 6.622, "alpha": 66.14, "beta": 87.03, "gamma": 82.52}, "sites": [["Ca", "2i", 0.14, 0.2313, 0.3203], ["Mg", "2i", 0.3512, 0.4017, 0.7251], ["P", "2i", 0.142, 0.7307, 0.2493], ["P", "2i", 0.3709, 0.8615, 0.8276], ["O", "2i", 0.029, 0.3949, 0.7828], ["O", "2i", 0.066, 0.8838, 0.3631], ["O", "2i", 0.2195, 0.8947, 0.0169], ["O", "2i", 0.2716, 0.7066, 0.7534], ["O", "2i", 0.3283, 0.5542, 0.3646], ["O", "2i", 0.3743, 0.1023, 0.6575], ["O", "2i", 0.4158, 0.244, 0.063]], "relaxed_in": "r²SCAN", "starting_structure": "a guess, made by putting other elements into another crystal's structure, and relaxing or resizing it with learned potentials"}, "values": {"host_band_gap_eV": 7.22, "stable_charges": [1, -1], "transition_levels": [{"charges": "+1/-1", "above_valence_band_eV": 4.53, "below_conduction_band_eV": 2.68}]}, "ground_state": {"method": "r²SCAN", "program": "our DFT code", "energy_above_hull_meV_per_atom": 0, "magnetic_order": "none"}, "notes_on_the_results": {"notes": ["Charges from +1 to −1 were calculated, in a supercell of 88 atoms whose images lie 9.5 Å apart. There, at one mean-value k-point, away from Γ, VASP relaxed 13 defect structures with PBEsol, and then, with r²SCAN, the best at each charge that the defect held. A relaxation stops, often at its first step in the second functional, once it is predicted to gain under 4 meV more in the first or 8 meV in the second, and that gain is counted. One that runs out of steps may have up to 50 meV left. The size correction (after Kumagai and Oba) uses a static permittivity of 6.8 to 10.7 by axis. Of three sites it is on the one that is lowest at a charge of +1, by 0.55 and 1.97 eV in PBEsol. Its other charges were started only there, and on another site its levels may differ. Of the seven sites that O has, only three were calculated.", "VASP then ran HSE06 on three of the defect's structures and on the perfect cell, with the atoms held. Those are the states that were stable in r²SCAN or might become so, and the hybrid hasn't tested any other charge. The valence-band top is the perfect cell's highest level, moved by r²SCAN's step from its k-point to the true top, and the gap of 7.2 eV is HSE06's by our DFT code.", "As the Fermi level rises through the gap, the defect's charge goes from +1 to −1. (+1/−1) lies 4.53 eV above the valence-band top and 2.68 eV below the conduction-band bottom. It takes more than one electron at once (negative U), and there the charge 0 lies 0.78 eV higher.", "Counting from the valence-band top, the study from r²SCAN's energies, in the same gap, has (+1/−1) at 4.49 eV.", "At a charge of +1, it has 1 P at 2.02 Å and 1 Mg at 2.56 Å, where O had 1 P at 1.52 Å and 1 Mg at 2.16 Å, and lies 0.4 Å off the site. At a charge of −1, it has 1 Mg at 2.37 Å, 2 O at 2.78 to 2.89 Å and 2 Ca at 2.80 to 2.89 Å, where O had 1 P at 1.52 Å, 1 Mg at 2.16 Å, 1 Ca at 2.54 Å and 2 O at 2.57 to 2.79 Å (of which 1 P is now 3.19 Å away), and lies 0.4 Å off the site, and one P atom has moved 1.4 Å away from the defect's site.", "HSE06 often makes so wide a gap too narrow, by a few tenths of an eV or, in the widest, by over 2 eV, so levels may lie further from one edge or both than is given, and one just inside the true gap may be missed."], "on_the_method": {"known_error": "Twenty donors' levels were 0.13 eV from measured ones on average, but the eight deeper than 0.1 eV were 0.3 off and the worst 1.2."}}, "run_times": {"this_property": ["Our DFT code, r²SCAN single point (22 atoms, 48 k-points): 14 s on 4 vCPUs (AMD EPYC).", "Our DFT code, HSE06 single point with band energies (22 atoms, 3×3×3 k-mesh, bands at 1 k-point): 82 s on 16 vCPUs (AMD EPYC).", "Our DFT code, r²SCAN single point with band energies (22 atoms, 80 k-points, bands at 4 k-points): 12 s on 16 vCPUs (AMD EPYC).", "Our DFT code, r²SCAN DFPT Γ-point phonons, permittivity and Born charges with their ground state (22 atoms, 48 k-points, further k-points of its own for the field's response): 58 s on 16 vCPUs (AMD EPYC).", "pydefect, finite-size charge corrections, 14 runs: 2 to 3 s each on 4 vCPUs, summing to 32 s.", "Its runs, timed or not, include those on the perfect crystal, and the semilocal search for the defect's structures."]}}